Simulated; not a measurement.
{"material": "amorphous SiO₂/largely crystalline HfO₂ with an oxide layer of 75% Ge and 25% Pm", "family": "dipole layers between amorphous silica and largely crystalline hafnia", "design": {"dopant": "Ge", "codopant": "Pm", "share": 25}, "added_cations_1e14_per_cm2": {"Ge": 5.44, "Pm": 1.81}, "method": "Learned potentials made this structure. NEP89 quenched the two films, and PET-MAD relaxed them, and then, with every mass set to 25 u, melted the middle of the stack at 5000 K, held it at 3200 K for 4.5 ps, cooled it to 1400 K in 9 ps and then to 100 K, and relaxed it. r²SCAN in our DFT code at 500 eV (PAW, Γ point, dipole correction) then relaxed it for up to 12 steps, towards 0.12 eV/Å. Atoms tagged 0 stayed where the potentials put them, and those tagged 2 moved as one body. The undoped stacks' and crystalline oxides' values were calculated beforehand in our DFT code, with the same PAW files. A threshold shift is the vacuum step of a blank, which is the same stack with a layer of HfO₂, less this stack's. The learned potential is poor for open 4f shells, so it melted La in place of Pm, and only the DFT relaxation tells the two apart. There Pm is trivalent, with its 4f electrons held in the core, so their levels are left out of the gap.", "check_against_measurements": "This method missed its check: for six elements, differences between mean shifts were 0.32 V off, where 0.25 was allowed and predicting no change gives 0.44. That supports a large change's direction, and not its size. The other quantities are unchecked. No measured shift was compared for Ge. No measured shift was compared for Pm.", "limits": "There is no silicon channel, gate metal or fixed charge, and the layer was put at the interface by hand. The potentials have no explicit long-range electrostatics. PET-MAD's energies favour large dipoles more than r²SCAN's do, so it probably exaggerates differences between layers. The slab's free faces can set its gap. The melt's height is fixed by an assumed volume for each oxide, which the added thickness mostly repeats.", "note": "This is one small glass. Its step scatters from glass to glass by 0.6 to 1.2 V, depending on the layer, so only the mean of many is a prediction. A state's shares are as our DFT code divides it among the atoms, and another division would give other shares.", "caution": "Some of these results are doubtful; see the notes after them.", "zero_of_the_shifts": "The blank only adds HfO₂ to HfO₂, which should shift nothing, yet its vacuum step lies 0.26 ± 0.05 V from that of the stack with no layer, for an unknown cause. So the zero of these shifts is unsure by about that much, and those from the blank were mostly more negative than the measured ones. This layer's mean shift is negative from the blank and positive from the stack with no layer, so the calculation doesn't show which way it moves a threshold.", "threshold_shift_of_all_cells_V": {"mean": -0.128, "standard_error": 0.075, "cells": 126, "mean_from_the_stack_with_no_layer": 0.147}, "r2SCAN": {"vacuum_step_hafnia_less_silica_eV": -1.276, "slab_gap_eV": 3.878, "highest_filled_state_shares": {"O": 0.96, "Si": 0.0, "Hf": 0.02, "Ge": 0.01, "Pm": 0.0}, "lowest_empty_state_shares": {"O": 0.57, "Si": 0.02, "Hf": 0.05, "Ge": 0.34, "Pm": 0.02}, "threshold_shift_V": -0.141, "largest_force_left_eV_per_angstrom": 0.119, "dopants": {"Ge": {"effective_coordination_number": 4.21, "oxygen_bond_angstrom": 1.788, "share_of_its_oxygens_on_Si": 0.26, "share_of_its_oxygens_on_Hf": 0.42}, "Pm": {"effective_coordination_number": 4.38, "oxygen_bond_angstrom": 2.313, "share_of_its_oxygens_on_Si": 0.67, "share_of_its_oxygens_on_Hf": 0.22}}, "Si_O_Si_bridges": 43, "oxygens_on_one_Si": 10, "O_O_bonds": 0}, "structure_from_the_learned_potentials": {"cell_angstrom": [10.5, 10.5, 29.0], "elements": "O O O O O O Si O O O O O Si Si O O Si O O Si O O Si Si O O O Si O Si Si O O O O O Si O O O Si O O Si Si Si O Si Si Si Si Si O O Si Si O O O O O Si O O Si O O O O O O O Hf O Hf Hf O Hf Hf Hf O Hf O O O O O O O Hf Hf O Hf Hf O O O O Hf O O O Hf O O O O Hf O O O O O Hf O O O Hf Hf Hf O Hf O O O Hf Hf O O O O O O O O O O Hf Hf O O O Hf O O O Ge Ge O O O Pm O Ge O O O Pm Ge O Ge O O O O O Ge", "tags": "11011101000011110100001111110101011001101010001011111001111110011000000121112121222212212121211121221121211211122111211112222122112212222121112211111111111111111111111", "positions_angstrom": [[7.118, 4.317, 10.649], [1.472, 5.666, 16.463], [5.738, 10.232, 6.245], [3.716, 5.564, 13.679], [1.831, 4.665, 12.028], [4.092, 0.859, 10.904], [6.43, 6.566, 7.474], [1.036, 7.04, 12.166], [1.25, 0.537, 7.358], [0.655, 1.933, 5.238], [3.642, 8.702, 6.683], [6.142, 5.999, 8.995], [4.305, 6.552, 14.875], [5.017, 6.672, 10.04], [10.055, 1.365, 9.065], [2.008, 9.99, 16.296], [0.728, 7.141, 7.874], [2.341, 1.967, 9.303], [9.621, 7.134, 5.328], [8.644, 1.46, 8.213], [10.139, 5.967, 7.632], [3.02, 0.403, 5.565], [3.441, 4.832, 12.232], [8.095, 1.674, 12.076], [7.621, 4.858, 13.145], [6.612, 1.93, 11.439], [9.671, 8.5, 11.179], [0.518, 5.519, 12.478], [0.461, 9.756, 5.133], [2.075, 8.779, 15.252], [0.999, 1.764, 8.395], [4.192, 5.579, 10.985], [2.16, 6.698, 7.222], [0.938, 7.424, 9.47], [5.064, 2.644, 9.383], [4.944, 6.432, 6.759], [1.363, 0.512, 5.742], [7.648, 2.431, 9.016], [8.51, 0.26, 11.416], [7.773, 0.113, 7.986], [3.906, 1.452, 9.364], [8.379, 9.39, 5.816], [3.242, 7.663, 15.395], [7.14, 9.61, 6.873], [4.124, 10.233, 6.623], [3.674, 7.267, 7.394], [4.646, 1.024, 13.477], [10.28, 2.947, 6.223], [0.723, 8.04, 10.934], [9.24, 9.598, 12.271], [1.582, 10.193, 12.626], [6.54, 2.889, 10.085], [9.681, 5.348, 11.529], [0.056, 8.493, 7.279], [9.87, 8.713, 5.826], [3.704, 1.686, 12.301], [9.01, 2.946, 11.763], [0.022, 10.209, 13.062], [3.944, 3.269, 12.219], [8.179, 9.079, 13.405], [6.537, 2.69, 15.293], [9.252, 5.818, 6.276], [8.962, 2.128, 6.761], [5.618, 7.792, 11.021], [8.329, 4.452, 11.772], [9.746, 4.379, 5.632], [3.961, 7.389, 8.989], [6.796, 8.162, 7.537], [7.65, 5.815, 6.681], [4.055, 0.388, 8.116], [0.745, 3.134, 7.538], [1.665, 9.366, 11.214], [5.189, 6.639, 22.337], [7.041, 1.666, 18.271], [5.371, 0.289, 18.488], [5.21, 5.694, 18.34], [5.188, 2.755, 23.81], [6.956, 8.228, 19.71], [3.438, 4.051, 23.44], [1.622, 0.202, 18.123], [1.689, 2.755, 23.813], [6.94, 9.302, 23.438], [10.439, 0.272, 22.052], [6.939, 2.801, 21.856], [3.441, 6.889, 18.338], [5.191, 8.007, 23.808], [5.188, 10.447, 23.862], [8.722, 1.619, 20.191], [3.437, 2.8, 21.856], [1.707, 5.668, 18.467], [3.439, 9.301, 23.438], [8.648, 4.114, 19.998], [6.936, 4.051, 23.44], [10.477, 2.935, 19.728], [5.29, 9.344, 20.029], [1.716, 1.643, 20.206], [3.439, 0.273, 22.049], [5.096, 4.166, 19.725], [8.687, 6.637, 22.338], [10.442, 8.052, 21.852], [1.536, 9.429, 19.735], [8.721, 9.442, 19.972], [10.439, 9.299, 23.439], [10.17, 9.391, 17.764], [3.44, 5.524, 22.051], [9.053, 3.645, 15.628], [5.083, 1.647, 20.061], [1.688, 6.637, 22.336], [6.271, 10.231, 14.791], [2.75, 1.954, 17.893], [0.59, 8.085, 15.305], [8.689, 8.006, 23.809], [8.688, 10.448, 23.867], [6.898, 3.072, 19.683], [1.616, 6.929, 20.194], [5.59, 7.3, 14.188], [10.44, 2.799, 21.858], [8.663, 0.382, 18.497], [10.404, 8.307, 19.805], [3.332, 2.963, 19.709], [8.701, 6.85, 20.168], [5.19, 1.388, 22.338], [3.44, 8.05, 21.854], [1.688, 5.197, 23.864], [5.188, 5.197, 23.865], [8.684, 5.527, 18.556], [1.689, 1.387, 22.34], [8.69, 2.756, 23.813], [8.598, 0.63, 16.078], [5.247, 6.85, 20.139], [8.685, 5.197, 23.866], [6.937, 5.523, 22.051], [3.348, 4.311, 17.854], [6.942, 8.052, 21.853], [1.688, 8.005, 23.807], [6.941, 0.275, 22.05], [1.69, 10.446, 23.866], [3.462, 8.342, 19.758], [10.438, 4.051, 23.442], [10.428, 1.472, 18.265], [6.962, 6.874, 18.176], [6.997, 9.627, 18.143], [8.691, 1.388, 22.341], [10.436, 5.523, 22.052], [10.418, 4.409, 18.259], [4.995, 5.761, 16.139], [9.963, 7.849, 16.62], [8.22, 2.187, 15.246], [2.432, 9.368, 13.742], [8.341, 8.297, 15.952], [4.851, 0.756, 16.645], [5.489, 9.11, 12.779], [8.243, 1.41, 13.666], [5.15, 1.545, 15.165], [3.886, 2.845, 15.269], [0.117, 5.222, 14.006], [3.516, 9.919, 18.47], [7.259, 5.589, 15.17], [2.774, 3.156, 16.553], [1.753, 4.194, 19.93], [0.191, 4.705, 15.719], [1.174, 3.173, 15.846], [2.166, 1.197, 12.547], [9.324, 6.014, 16.331], [7.0, 4.434, 18.035], [10.437, 7.012, 18.214], [7.885, 9.75, 15.103]]}, "structure_after_r2SCAN": {"cell_angstrom": [10.5, 10.5, 29.0], "elements": "O O O O O O Si O O O O O Si Si O O Si O O Si O O Si Si O O O Si O Si Si O O O O O Si O O O Si O O Si Si Si O Si Si Si Si Si O O Si Si O O O O O Si O O Si O O O O O O O Hf O Hf Hf O Hf Hf Hf O Hf O O O O O O O Hf Hf O Hf Hf O O O O Hf O O O Hf O O O O Hf O O O O O Hf O O O Hf Hf Hf O Hf O O O Hf Hf O O O O O O O O O O Hf Hf O O O Hf O O O Ge Ge O O O Pm O Ge O O O Pm Ge O Ge O O O O O Ge", "tags": "11011101000011110100001111110101011001101010001011111001111110011000000121112121222212212121211121221121211211122111211112222122112212222121112211111111111111111111111", "positions_angstrom": [[6.979, 4.224, 10.646], [1.269, 5.074, 16.15], [5.738, 10.232, 6.245], [3.446, 5.303, 13.453], [1.724, 4.474, 11.62], [3.996, 0.716, 10.787], [6.43, 6.566, 7.474], [0.927, 6.82, 12.106], [1.25, 0.537, 7.358], [0.655, 1.933, 5.238], [3.642, 8.702, 6.683], [6.142, 5.999, 8.995], [4.07, 6.137, 14.712], [4.975, 6.598, 10.021], [10.052, 1.37, 9.06], [1.689, 9.572, 16.038], [0.728, 7.141, 7.874], [2.321, 1.985, 9.297], [9.621, 7.134, 5.328], [8.644, 1.46, 8.213], [10.139, 5.967, 7.632], [3.02, 0.403, 5.565], [3.304, 4.611, 11.975], [8.005, 1.489, 11.922], [7.595, 4.851, 13.078], [6.541, 1.757, 11.274], [9.631, 8.343, 10.998], [0.424, 5.257, 12.217], [0.461, 9.756, 5.133], [1.85, 8.358, 15.032], [0.999, 1.764, 8.395], [4.139, 5.414, 10.832], [2.16, 6.698, 7.222], [0.985, 7.274, 9.452], [4.999, 2.626, 9.33], [4.944, 6.432, 6.759], [1.363, 0.512, 5.742], [7.626, 2.456, 8.952], [8.562, 0.16, 11.2], [7.773, 0.113, 7.986], [3.865, 1.436, 9.326], [8.379, 9.39, 5.816], [3.043, 7.284, 15.23], [7.14, 9.61, 6.873], [4.124, 10.233, 6.623], [3.674, 7.267, 7.394], [4.574, 0.715, 13.265], [10.28, 2.947, 6.223], [0.674, 7.859, 10.89], [9.155, 9.441, 12.068], [1.48, 9.996, 12.544], [6.476, 2.814, 10.012], [9.573, 5.187, 11.294], [0.056, 8.493, 7.279], [9.87, 8.713, 5.826], [3.609, 1.483, 12.186], [8.87, 2.826, 11.778], [-0.075, 9.991, 12.955], [3.831, 3.063, 12.072], [8.088, 8.83, 13.119], [6.34, 2.235, 15.192], [9.252, 5.818, 6.276], [8.962, 2.128, 6.761], [5.499, 7.66, 11.088], [8.23, 4.347, 11.712], [9.746, 4.379, 5.632], [3.961, 7.389, 8.989], [6.796, 8.162, 7.537], [7.65, 5.815, 6.681], [4.055, 0.388, 8.116], [0.745, 3.134, 7.538], [1.628, 9.176, 11.145], [4.913, 5.961, 21.985], [6.759, 1.042, 17.936], [5.093, -0.348, 18.153], [4.947, 5.052, 18.035], [4.913, 2.077, 23.459], [6.693, 7.584, 19.345], [3.163, 3.373, 23.089], [1.332, -0.34, 17.899], [1.413, 2.078, 23.461], [6.664, 8.624, 23.086], [10.163, -0.406, 21.7], [6.663, 2.124, 21.504], [3.179, 6.287, 18.033], [4.916, 7.329, 23.456], [4.913, 9.77, 23.511], [8.427, 0.981, 19.859], [3.161, 2.122, 21.504], [1.452, 5.059, 18.166], [3.163, 8.624, 23.086], [8.395, 3.477, 19.654], [6.661, 3.373, 23.088], [10.203, 2.333, 19.398], [5.02, 8.684, 19.674], [1.45, 0.978, 19.847], [3.163, -0.404, 21.697], [4.824, 3.511, 19.41], [8.411, 5.96, 21.986], [10.167, 7.374, 21.5], [1.263, 8.8, 19.451], [8.437, 8.799, 19.639], [10.164, 8.621, 23.088], [9.901, 8.804, 17.458], [3.164, 4.846, 21.699], [8.827, 3.234, 15.398], [4.81, 0.99, 19.724], [1.413, 5.96, 21.984], [6.07, 9.754, 14.573], [2.435, 1.405, 17.57], [0.408, 7.594, 15.0], [8.414, 7.328, 23.457], [8.413, 9.77, 23.516], [6.631, 2.433, 19.356], [1.346, 6.291, 19.87], [5.376, 6.926, 14.118], [10.164, 2.121, 21.506], [8.378, -0.236, 18.174], [10.133, 7.683, 19.48], [3.071, 2.34, 19.378], [8.436, 6.2, 19.807], [4.914, 0.71, 21.986], [3.164, 7.373, 21.502], [1.413, 4.519, 23.512], [4.913, 4.52, 23.513], [8.434, 4.893, 18.217], [1.413, 0.71, 21.988], [8.414, 2.079, 23.461], [8.401, 0.143, 15.831], [5.03, 6.183, 19.79], [8.41, 4.519, 23.515], [6.662, 4.846, 21.699], [3.099, 3.726, 17.564], [6.667, 7.374, 21.501], [1.413, 7.328, 23.455], [6.666, -0.402, 21.698], [1.414, 9.769, 23.514], [3.173, 7.736, 19.426], [10.162, 3.374, 23.09], [10.124, 0.893, 17.953], [6.729, 6.264, 17.763], [6.723, 9.003, 17.794], [8.415, 0.711, 21.989], [10.161, 4.846, 21.701], [10.177, 3.819, 17.941], [4.742, 5.24, 15.891], [9.757, 7.306, 16.294], [8.015, 1.754, 15.075], [2.345, 9.059, 13.591], [8.136, 7.791, 15.576], [4.519, 0.228, 16.353], [4.91, 8.743, 12.866], [8.029, 1.067, 13.476], [4.964, 1.144, 14.987], [3.679, 2.414, 15.014], [0.061, 4.721, 13.679], [3.225, 9.319, 18.156], [7.014, 5.463, 15.045], [2.486, 2.614, 16.24], [1.486, 3.555, 19.619], [-0.026, 4.171, 15.356], [0.912, 2.608, 15.491], [2.086, 0.984, 12.498], [9.132, 5.547, 15.99], [6.734, 3.823, 17.752], [10.243, 6.432, 17.883], [7.707, 9.307, 14.793]]}, "notes_on_the_results": {"known_limit": "Where our DFT code holds a lanthanide's 4f shell in the core, it uses pslibrary's PAW files with an added f projector. That projector was set by agreement with VASP, so a repeat in VASP isn't wholly independent. "}, "run_times": ["melt and quench of 2 cells with the learned potential PET-MAD, 64 runs (167 atoms): 2,065 to 4,726 s each on 4 vCPUs (AMD EPYC, Intel Xeon).", "r²SCAN relaxation in our DFT code, 127 runs (167 atoms): 105 to 1,175 s each on 16 vCPUs (AMD EPYC, Intel Xeon).", "HSE06 single point in our DFT code, 4 runs (167 atoms): 451 to 855 s each on 16 vCPUs (AMD EPYC)."]}